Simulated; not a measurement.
{"formula": "CaCuNpSe3", "space_group": "Cmcm", "property": "refractive index and optical absorption", "method": {"name": "r²SCAN by independent particles, moved to HSE06's gap, without excitons, local fields, phonons or spin–orbit coupling", "program": "dft", "known_error": "In our test on PbTe, whose gap spin–orbit coupling nearly closes, this method falsely made it a solar cell of 28% efficiency."}, "notes": ["Spin–orbit coupling, which is left out, splits a partly filled f shell, and may change the gap and this spectrum markedly.", "The onsets share the error of HSE06's gap. We have no test on such magnets, and in our tests on four magnetic dioxides of actinides HSE06 missed the measured gap by 0.3 eV on average.", "Coordinates of k are in the reciprocal axes of the conventional cell.", "The remaining notes are on the crystal's structure and ground state.", "A partly filled 5f shell has several states in r²SCAN, and a calculation can end in one that is up to 0.1 eV per atom above the lowest, with another gap and another ranking of the magnetic orders.", "The ground state's moments on neptunium are the spins alone, without the orbital moments that spin–orbit coupling brings. The real moments on neptunium, and their order, may be quite different, or they may vanish.", "r²SCAN puts the filled 5f levels of neptunium too high and the empty ones too low, so the real gap may be much wider than r²SCAN's.", "The ground state's two gaps alone don't show whether spin–orbit coupling has inverted the bands.", "With spin–orbit coupling a gap in r²SCAN is usually too narrow, unless the bands are inverted, so it needn't be nearer the real one than the gap without.", "r²SCAN can choose the wrong magnetic order, or give one to a crystal that really has none."], "caution": "Some of these results are doubtful; see the notes after them.", "structure": {"cell": {"a": 4.047, "b": 13.217, "c": 10.94}, "sites": [["Ca", "4c", 0, 0.2449, 0.25], ["Cu", "4c", 0, 0.5238, 0.25], ["Np", "4a", 0, 0, 0], ["Se", "4c", 0, 0.9129, 0.25], ["Se", "8f", 0, 0.3554, 0.5809]], "relaxed_in": "r²SCAN", "starting_structure": "a calculated one from the Alexandria database"}, "values": {"refractive_index_at_long_wavelengths": 2.7, "electronic_permittivity": 7.31, "refractive_index_at_589_nm": 2.94, "refractive_index_at_589_nm_by_polarisation": {"along a": 3.04, "along b": 2.81, "along c": 2.99}, "birefringence_at_long_wavelengths": 0.229, "birefringence_at_589_nm": 0.231, "abbe_number": null, "onset_of_direct_absorption_at_1_per_μm_eV": 1.48, "onset_above_band_gap_eV": 0.32, "onset_of_direct_absorption_at_10_per_μm_eV": 2.45, "direct_absorption_at_589_nm_per_μm": 7.1, "efficiency_of_an_ideal_solar_cell_0.5_μm_thick_by_direct_absorption_percent": 23.4}, "ground_state": {"method": "r²SCAN", "program": "dft", "energy_above_hull_meV_per_atom": 25, "magnetic_order": "ferromagnetic", "kind_of_order_is_decided_in_this_method": false}, "notes_on_the_results": {"notes": ["Spin–orbit coupling takes much of r²SCAN's gap, so this spectrum, which lacks it, may be far from the real one.", "Every transition is moved up by 0.79 eV, which makes the least direct gap 1.41 eV, as in HSE06. The band gap in HSE06 is 1.16 eV, and without phonons nothing is absorbed between the two.", "The transition across r²SCAN's least direct gap, at the zone-boundary point k = (0, 1, 0), is weak: its Kane energy 2|p|²/m is 0.13 eV, as a mean over polarisations (0.38 along a, 0.00 along b and 0.00 along c). The first transition at that point whose mean Kane energy is 1 eV or more lies 0.72 eV higher.", "Some polarisation reaches 1 per μm at 1.41 eV, and at 2.06 eV all of them do, a spread of 0.65 eV. By axis, it is first reached at 1.41 eV along a, 1.76 eV along b and 2.06 eV along c.", "Up to 8 eV, the mean ε₂, smoothed by 0.1 eV, has peaks of 2.3 at 2.5 eV and 9.0 at 4.5 eV.", "Light of 589 nm lies above the direct gap, so the index there is the real part of a complex one, which we haven't tested and which can change fast with the wavelength. The mean index doesn't rise from 656 nm to 486, where it is 2.97 and 2.82, so it has no Abbe number.", "Sunlight (AM1.5G) offers 41.9 mA/cm² above the band gap of 1.16 eV, of which a film 500 nm thick on a mirror, with no reflection at its front, absorbs 29.7 by direct transitions. With only the radiative loss of a perfect absorber with that gap, a film's efficiency would be 23.4%. That is as uncertain as the absorption near the edge.", "The shift exceeds the gap that it corrects, so the strength of the absorption near the edge is uncertain. Where that absorption is strong, the index is uncertain too, even at long wavelengths. In a magnet one shift for all transitions is crude, and those within an ion's own shell, which colour many such crystals, are missing. With Np, spin–orbit coupling could lower the edge by anything from almost nothing to about 1.2 eV, and no value from this spectrum is corrected for that. If p, d or f levels of Np form a band edge, spin–orbit coupling mixes them, which can brighten a weak or forbidden transition, though not one that parity forbids, and can shrink the spread between polarisations. r²SCAN misplaces the f levels of Np, so the transitions from or to them are unreliable.", "The remaining notes are on the crystal's structure and ground state.", "The magnetic order is undecided, since the lowest states are too close to rank with confidence.", "The gap depends on the order: in r²SCAN and on the same k-points, another state, with opposed spins and no net moment, has a gap that is 0.37 eV wider."]}, "run_times": {"this_property": ["HSE06 single point with band energies, 2 runs (12 atoms, 24 k-points, bands at 3 k-points, spin-polarised): 6.1 to 13 min each on 16 vCPUs (AMD EPYC).", "PBEsol+U single point, 2 runs (12 atoms, 12 k-points, spin-polarised): 9 to 96 s each on 4 vCPUs (AMD EPYC).", "PBEsol+U search for the lowest filling of the orbitals (12 atoms, 12 k-points, spin-polarised, light settings): 2.5 min on 4 vCPUs (AMD EPYC).", "r²SCAN single point with independent-particle optics, 2 runs (12 atoms, 160 k-points, spin-polarised): 3.4 min (1 k-point for the optics, 53 empty bands) and 15 min (88 empty bands, k·p interpolation between the k-points) on 16 vCPUs (AMD EPYC).", "Together these used 10 vCPU-hours."]}}